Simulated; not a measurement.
{"formula": "Ni3PtAl4", "space_group": "R3", "property": "electric field gradients and quadrupole couplings", "method": {"name": "r²SCAN", "program": "our DFT code", "known_error": "These runs use's own PAW data, which differ from the ground state's."}, "notes": ["The gradients are for atoms at rest. Vzz is the tensor's principal value of largest size. A coupling is the size of eQVzz/h, for the isotope's tabulated quadrupole moment Q (Stone, IAEA, INDC(NDS)-0833, 2021). A site's number counts its element's sites in the structure's order.", "Spin–orbit coupling is left out, which can move the gradients at and beside Pt. In our tests it moved some heavy elements' by next to nothing, and Bi's in Bi₂Se₃ by over half.", "We haven't compared a gradient at Pt with measurement, so the known error doesn't cover it."], "caution": "Some of these results are doubtful; see the notes after them.", "structure": {"cell": {"a": 6.586, "c": 8.118}, "sites": [["Ni", "9b", 0.029, 0.7671, 0], ["Pt", "3a", 0, 0, 0.5268], ["Al", "3a", 0, 0, 0.2193], ["Al", "9b", 0.1019, 0.4019, 0.4384]], "relaxed_in": "r²SCAN", "starting_structure": "a calculated one from the Open Quantum Materials Database"}, "values": {"sites": {"Ni": {"Vzz_1e21_V_per_m2": 0.51, "asymmetry": 0.77, "isotope": "61Ni", "quadrupole_coupling_size_MHz": 1.98, "highest_NQR_line_MHz": 1.09}, "Pt": {"Vzz_1e21_V_per_m2": 0.08, "asymmetry": 0.0, "Vzz_axis": "along c (towards a neighbouring Al)"}, "Al1": {"Vzz_1e21_V_per_m2": -2.32, "asymmetry": 0.0, "isotope": "27Al", "quadrupole_coupling_size_MHz": 8.23, "highest_NQR_line_MHz": 2.47}, "Al2": {"Vzz_1e21_V_per_m2": -1.95, "asymmetry": 0.12, "isotope": "27Al", "quadrupole_coupling_size_MHz": 6.92, "highest_NQR_line_MHz": 2.07}}}, "ground_state": {"method": "r²SCAN", "program": "our DFT code", "energy_above_hull_meV_per_atom": 28, "magnetic_order": "none"}, "notes_on_the_results": {"notes": ["At Pt, a coarser mesh of k-points changes the gradient by 26%.", "By Löwdin's projections in our DFT code, Pt's d orbitals hold 9.03 electrons, and dxy + dx²−y² − (dxz + dyz)/2 − dz² is +0.03, with z along the axis of Vzz. These counts move charge from anions to cations, so they compare only between sites with like neighbours, and to about 0.03 electron. A positive imbalance makes Vzz more positive, but uneven p orbitals, which aren't counted, often outweigh it.", "The gradient at Pt is what is left of large parts that cancel.", "The gradient at Ni is less sure than the known error says. In our repeats of gradients over 0.3 × 10²¹ V/m² that passed our other checks, our DFT code's and VASP's sizes differed by over a quarter at 17 of 48 sites of Ni, against 4% of the sites of most other elements.", "At Ni, Al1 and Al2, a coarser mesh of k-points may change the gradient by up to a quarter, or by 0.04 × 10²¹ V/m² where it is small."]}, "run_times": {"this_property": ["Our DFT code, r²SCAN single point with electric field gradients (8 atoms, 4,000 k-points): 2.2 min on 4 vCPUs (Intel Xeon).", "Our DFT code, r²SCAN single point with electric field gradients on a coarser k-mesh as a check (8 atoms, 2,000 k-points): 53 s on 4 vCPUs (Intel Xeon).", "Our DFT code, r²SCAN single point (8 atoms, 864 k-points): 44 s on 4 vCPUs (AMD EPYC).", "Together these used 15 vCPU-minutes."]}}